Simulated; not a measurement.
{"formula": "Y3BiAs", "space_group": "Pnma", "property": "Bader charges", "method": {"name": "r²SCAN+rVV10, with Bader's analysis of the density", "program": "our DFT code", "known_error": "In our tests on over 100 crystals, our DFT code's and VASP's mean charges of an element differed by 0.01 e in the median, and by about 0.3 e at most, in perchlorates, where our DFT code's match a calculation with all the electrons."}, "notes": ["Sites are numbered by element in the order of the structure's list, and are given only where an element's atoms differ by 0.05 e or more.", "A Bader charge is not an oxidation state: in a salt it's usually smaller, and in an alloy it also counts how the atoms share the space.", "Our own script averages the atoms' charges, and gives any maximum of the density on a bond between two like atoms of a non-metal or metalloid to those atoms.", "Electrons between the atoms, as in an electride, count as an atom's unless the density has a maximum there.", "The values leave out spin–orbit coupling."], "values": {"mean_charges_e": {"Y": 1.37, "Bi": -1.99, "As": -2.12}, "charges_of_unlike_sites_e": {"Y1": 1.45, "Y2": 1.29, "Y3": 1.37}, "mean_basin_volumes_Å3": {"Y": 19.8, "Bi": 44.1, "As": 34.1}}, "structure": {"cell": {"a": 8.457, "b": 4.259, "c": 15.286}, "sites": [["Y", "4c", 0.0204, 0.25, 0.1081], ["Y", "4c", 0.1587, 0.25, 0.5315], ["Y", "4c", 0.3158, 0.25, 0.7819], ["Bi", "4c", 0.4047, 0.25, 0.1856], ["As", "4c", 0.187, 0.25, 0.9468]], "relaxed_in": "r²SCAN+rVV10", "starting_structure": "a calculated one from the Alexandria database"}, "ground_state": {"method": "r²SCAN+rVV10", "program": "our DFT code", "energy_above_hull_meV_per_atom": 44, "magnetic_order": "none"}, "run_times": {"this_property": ["Our DFT code, r²SCAN+rVV10 single point with Bader charges (20 atoms, 180 k-points): 48 s on 16 vCPUs (Intel Xeon)."]}}